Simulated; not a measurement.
{"formula": "Zr4GaP", "space_group": "P4/mcc", "property": "Bader charges", "method": {"name": "r²SCAN, with Bader's analysis of the density", "program": "our DFT code", "known_error": "In our tests on over 100 crystals, our DFT code's and VASP's mean charges of an element differed by 0.01 e in the median, and by about 0.3 e at most, in perchlorates, where our DFT code's match a calculation with all the electrons."}, "notes": ["A Bader charge is not an oxidation state: in a salt it's usually smaller, and in an alloy it also counts how the atoms share the space.", "Our own script averages the atoms' charges, and gives any maximum of the density on a bond between two like atoms of a non-metal or metalloid to those atoms.", "Electrons between the atoms, as in an electride, count as an atom's unless the density has a maximum there."], "values": {"mean_charges_e": {"Zr": 0.78, "Ga": -1.47, "P": -1.65}, "mean_basin_volumes_Å3": {"Zr": 18.5, "Ga": 21.6, "P": 20.4}}, "structure": {"cell": {"a": 6.56, "c": 5.396}, "sites": [["Zr", "8m", 0.1634, 0.3496, 0], ["Ga", "2a", 0, 0, 0.25], ["P", "2c", 0.5, 0.5, 0.25]], "relaxed_in": "r²SCAN", "starting_structure": "a calculated one from the Alexandria database"}, "ground_state": {"method": "r²SCAN", "program": "our DFT code", "energy_above_hull_meV_per_atom": 26, "magnetic_order": "none"}, "notes_on_the_results": {"notes": ["The remaining notes are on the crystal's structure and ground state.", "The crystal lies 26 meV per atom above another structure of this formula, one from our own calculations in space group I422."]}, "run_times": {"this_property": ["Our DFT code, r²SCAN single point with Bader charges (12 atoms, 384 k-points): 39 s on 4 vCPUs (AMD EPYC)."]}}